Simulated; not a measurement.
{"formula": "Rb2LiSrBr5", "space_group": "Cmc2_1", "property": "effective masses", "method": {"name": "r²SCAN+rVV10 without spin–orbit coupling or phonons, as the bare bands' conductivity masses, averaged over each edge's carriers at 300 K", "program": "The DFT code and BoltzTraP2 26.3.1", "known_error": "We have no test on bands as narrow as its holes', whose masses depend strongly on the functional, and whose real carriers often hop as small polarons, while in our tests the electrons' masses of 12 semiconductors were 8% off HSE06's."}, "notes": ["A carrier's mass is the harmonic mean over directions.", "The distance to the next band is the least at one k-point, among the states within 0.1 eV of the edge.", "The remaining notes are on the crystal's structure and ground state.", "The gap of a halide in r²SCAN+rVV10 is typically 25 to 35% too narrow, by our tests."], "structure": {"cell": {"a": 4.542, "b": 19.121, "c": 13.878}, "sites": [["Rb", "4a", 0, 0.1072, 0], ["Rb", "4a", 0, 0.1268, 0.3567], ["Li", "4a", 0, 0.4561, 0.2566], ["Sr", "4a", 0, 0.1983, 0.6627], ["Br", "4a", 0, 0.0395, 0.6716], ["Br", "4a", 0, 0.2923, 0.0165], ["Br", "4a", 0, 0.3167, 0.3109], ["Br", "4a", 0, 0.3535, 0.6769], ["Br", "4a", 0, 0.4932, 0.9172]], "relaxed_in": "r²SCAN+rVV10", "starting_structure": "a calculated one from the Alexandria database"}, "values": {"electron_mass_mₑ": 0.39, "electron_masses_by_direction_mₑ": {"along a": 0.33, "along c": 0.41, "along b": 0.45}, "electron_density_of_states_mass_mₑ": 0.38, "effective_density_of_conduction_states_at_300_K_per_cm3": 5.9e+18, "conduction_bottom_at": "Γ", "distance_to_the_next_conduction_band_eV": 0.12, "hole_mass_mₑ": 6.8, "hole_masses_by_direction_mₑ": {"along a": 3.9, "along c": 6.2, "along b": 46}, "hole_density_of_states_mass_mₑ": 9.0, "effective_density_of_valence_states_at_300_K_per_cm3": 6.8e+20, "valence_top_at": "Γ", "distance_to_the_next_valence_band_eV": 0.0}, "ground_state": {"method": "r²SCAN+rVV10", "program": "dft", "energy_above_hull_meV_per_atom": 17, "magnetic_order": "none"}, "run_times": {"this_property": ["r²SCAN+rVV10 single point with band energies, 6 runs (18 atoms, 20 k-points): from 9 s (bands at 28 k-points) to 52 s (bands at 130 k-points) on 16 vCPUs, summing to 3.3 min.", "BoltzTraP2, band interpolation and Boltzmann transport (18 atoms, 13 bands, 380 irreducible k-points): 10 s on 4 vCPUs (AMD EPYC).", "Together these used 54 vCPU-minutes."]}}